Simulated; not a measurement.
{"material": "amorphous C₄₃Si₃₁H₂₆ at 2.373 g/cm³", "nominal_atomic_percent": {"C": 43.0, "H": 26.0, "Si": 31.0}, "how_its_cells_were_made": "Learned potentials (NEPs) cooled 6 melts of about 123 atoms (starting temperature 3500 to 4000 K) at 7.9 to 35 K/ps, at the stated density. Of several coolings of each, the amorphous one of lowest energy was annealed by the learned potential PET-MAD. The amorphous ones were 6 from the NEP fitted to PBEsol. VASP, in r²SCAN+rVV10 without spin, then relaxed each glass's atoms at 0 K. Springs hindered gas molecules from forming while it was hot. The density is an input. So fast a quench leaves far more dangling bonds than a real film has, and the composition may really crystallise or unmix.", "cell": "Number 4 of 6. One cell's values scatter about the glass's.", "atoms_in_the_cell": {"C": 53, "H": 32, "Si": 38}, "structure": {"method": "A learned potential's quench, last relaxed in r²SCAN+rVV10 by our DFT code.", "cubic_cell_side_angstrom": 10.67, "positions_angstrom": {"C": [[0.26, 10.26, 6.12], [3.18, 3.01, 1.66], [7.77, 2.37, 0.3], [6.54, 1.45, 0.8], [4.53, 10.57, 0.09], [8.21, 9.27, 0.61], [6.55, 9.35, 8.34], [5.48, 10.48, 5.39], [5.54, 1.03, 10.4], [10.66, 0.4, 0.25], [0.21, 4.55, 5.67], [5.92, 9.55, 2.6], [5.35, 10.33, 8.46], [5.9, 6.49, 7.28], [2.18, 3.26, 9.46], [5.96, 7.7, 0.13], [1.4, 8.22, 9.34], [0.1, 7.26, 6.57], [10.63, 7.87, 1.28], [0.14, 3.03, 1.53], [3.92, 8.64, 7.12], [0.66, 5.49, 8.48], [5.22, 2.06, 3.4], [0.19, 2.7, 3.12], [6.26, 9.1, 5.46], [8.89, 1.78, 5.52], [0.99, 8.67, 3.8], [8.25, 5.48, 6.67], [4.75, 5.4, 1.45], [3.17, 0.25, 3.04], [4.5, 3.88, 7.36], [3.89, 7.94, 4.1], [8.01, 3.84, 3.72], [2.71, 3.31, 4.68], [5.83, 4.28, 1.69], [3.05, 1.12, 7.21], [8.74, 5.48, 1.29], [1.5, 0.72, 0.25], [1.23, 5.46, 2.96], [6.57, 4.98, 9.6], [5.52, 5.01, 4.59], [4.15, 9.92, 9.41], [3.0, 5.94, 6.27], [8.73, 7.25, 9.26], [9.38, 6.7, 3.99], [5.92, 0.89, 9.0], [6.47, 6.32, 4.01], [1.64, 5.68, 0.5], [3.65, 6.33, 9.24], [5.08, 2.11, 9.35], [2.99, 8.67, 1.35], [8.73, 0.87, 2.56], [10.43, 10.5, 7.53]], "H": [[10.32, 0.33, 9.88], [0.73, 1.75, 3.28], [1.85, 0.58, 9.89], [0.59, 10.56, 8.23], [8.07, 3.99, 4.81], [10.07, 10.26, 5.44], [5.0, 6.26, 2.09], [8.46, 0.79, 5.6], [1.12, 9.27, 9.47], [2.16, 0.64, 7.6], [6.17, 0.63, 5.62], [3.29, 10.48, 9.03], [1.28, 3.06, 8.86], [6.95, 1.08, 8.71], [0.9, 0.4, 5.76], [2.76, 1.5, 6.24], [7.34, 9.27, 5.45], [2.3, 2.77, 5.53], [7.88, 2.3, 9.88], [6.53, 7.33, 1.01], [9.85, 0.75, 7.63], [9.85, 1.78, 6.03], [7.21, 3.0, 7.87], [3.64, 6.99, 3.6], [0.28, 9.44, 3.45], [10.63, 4.67, 8.59], [8.24, 2.48, 6.05], [7.34, 9.88, 7.8], [8.87, 7.66, 4.18], [9.79, 9.68, 7.86], [9.48, 0.17, 2.98], [10.49, 3.73, 6.27]], "Si": [[9.07, 2.33, 3.73], [7.3, 10.57, 1.75], [1.65, 7.59, 0.46], [1.79, 2.55, 0.53], [9.65, 6.0, 5.73], [4.27, 5.72, 7.64], [5.98, 3.53, 8.53], [8.12, 5.62, 3.13], [3.95, 4.49, 5.51], [2.86, 4.95, 1.76], [0.98, 8.59, 5.67], [9.95, 9.49, 0.84], [9.04, 7.13, 0.46], [6.72, 5.78, 5.81], [1.22, 5.69, 6.72], [9.46, 1.76, 1.04], [7.54, 6.01, 8.27], [2.93, 10.57, 1.16], [3.26, 8.22, 8.82], [2.11, 5.17, 9.52], [5.14, 2.57, 1.58], [5.15, 6.08, 10.36], [3.57, 2.55, 8.36], [5.76, 8.12, 3.94], [2.71, 9.06, 3.18], [1.06, 4.07, 4.15], [7.35, 4.29, 0.52], [5.02, 0.23, 3.61], [0.28, 7.12, 3.08], [4.32, 10.45, 6.89], [0.11, 4.91, 1.43], [5.76, 8.26, 7.06], [3.34, 2.16, 3.35], [3.12, 7.74, 5.77], [4.93, 8.99, 1.05], [10.61, 7.22, 8.44], [7.35, 8.54, 9.81], [6.17, 3.68, 3.52]]}}, "density": {"method": "It's an input.", "g_per_cm3": 2.37}, "pressure": {"method": "The static pressure at that density, in r²SCAN+rVV10 by our DFT code.", "known_error": "It was within 1.5 GPa of VASP's in 19 films. It depends on the quench, and isn't a prediction of a deposited film's stress.", "gpa": -1.2}, "thermal_conductivity": {"method": "Calculated by the harmonic theory of Allen and Feldman, in r²SCAN+rVV10 without spin, by our plane-wave PAW DFT code. That relaxed the cell's atoms again at its volume, to 0.003 eV/Å, and found its force constants by perturbation theory, at 500 eV and the k-point (¼, ¼, ¼). They were interpolated to 4×4×4 wavevectors, with the long-ranged forces of the Born charges. A mode's diffusivity sums its couplings to the others by the heat flux, and we gave that sum's delta function a Gaussian's standard deviation of 1.9 meV, which is four spacings of the lower half of the modes. The modes have Bose–Einstein statistics, and the structure is frozen at every temperature. Anharmonicity, the long free paths of sound waves, any electrons' heat and a film's interfaces are left out.", "known_error": "It failed its check, and can read far too low. For 17 films of silicon nitride, silicon and carbon at room temperature, it gave a median 0.7 of the measured value, and 0.4 to 1.0 for eight in ten. It told them apart no better than one constant does. Hydrogenated silicon came out at a third of the measured value, and a bulk diamond-like carbon at under a tenth. Three carbon films read 0.8 to 1.5 at room temperature, and 0.4 to 0.9 at 100 K.", "cautions": ["Some of these results are doubtful; see the notes after them."], "at_300_k_w_per_m_k": 1.05, "along_x_y_and_z_at_300_k_w_per_m_k": [1.0, 1.09, 1.05], "by_temperature_w_per_m_k": {"100 K": 0.416, "150 K": 0.657, "200 K": 0.831, "250 K": 0.956, "300 K": 1.05, "400 K": 1.16, "500 K": 1.23, "600 K": 1.27}, "notes_on_the_results": {"cautions": ["In this cell, halving or doubling the Gaussian changes the value at 100 K by 15%."]}}, "dielectric_response": {"method": "Perturbation theory in r²SCAN+rVV10 by our DFT code, on a shifted 2×2×2 mesh, with the ions' part from the harmonic modes at Γ. One soft mode can dominate that part in a cell.", "known_error": "These weren't checked against measurements, and defect levels in a quenched cell's gap can inflate them. In 16 cells the electronic constant was a median 7% above that of a method in VASP, and the static one 11%.", "electronic_dielectric_constant": 5.67, "static_dielectric_constant": 8.26, "mean_born_charges_e": {"C": -1.8, "H": -0.02, "Si": 2.53}}, "run_times": ["r²SCAN+rVV10 relaxation, perturbation theory with a field and Allen–Feldman sums in our DFT code (123 atoms): 736 s on 16 vCPUs (AMD EPYC)."]}